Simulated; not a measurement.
{"formula": "La4NiCu3", "space_group": "Pmm2", "property": "magnetic moments under pressure", "method": {"name": "r²SCAN, from cells of slightly less and more volume with the shape and atoms relaxed, at 0 K", "program": "dft", "known_error": "In our tests of r²SCAN on three strongly magnetic metals, the net moment's fall with pressure was within 12% of the measured one in two of them, but three times too small in YFe₂, and in 29 crystals whose d ln m/d ln V was 1 or more, another meta-GGA found no magnetic order in half, and typically differed by a factor of two in the rest."}, "caution": "Some of these results are doubtful; see the notes after them.", "structure": {"cell": {"a": 3.985, "b": 4.556, "c": 10.759}, "sites": [["La", "1a", 0, 0, 0], ["La", "1b", 0, 0.5, 0.2909], ["La", "1c", 0.5, 0, 0.5214], ["La", "1d", 0.5, 0.5, 0.7907], ["Ni", "1a", 0, 0, 0.7129], ["Cu", "1b", 0, 0.5, 0.5898], ["Cu", "1c", 0.5, 0, 0.2094], ["Cu", "1d", 0.5, 0.5, 0.086]], "relaxed_in": "r²SCAN", "starting_structure": "a calculated one from the Alexandria database"}, "values": {"log_moment_slope_with_log_volume": null, "hydrostatic_bulk_modulus_GPa": 48.2}, "ground_state": {"method": "r²SCAN", "program": "dft", "energy_above_hull_meV_per_atom": 18, "magnetic_order": "ferromagnetic", "kind_of_order_is_decided_in_this_method": false}, "notes_on_the_results": {"notes": ["With 2% less and more volume (steps of 0.02 in ln V), and the shape and atoms relaxed, in the same magnetic order, the pressure changes by +1.00 and −0.93 GPa, which is a bulk modulus of 48.2 GPa. Each 1% of volume changes a by 0.15%, b by 0.19% and c by 0.66%.", "The integral of the spin density's size, which is 0.13 μB per atom, changes by −8.66% when squeezed and by +1.64% when stretched. Those make no single slope, as where the spin state changes. The squeezed side alone gives a d ln m/d ln V of 4.33 and the stretched side 0.82, and neither counts as a result.", "The remaining notes are on the crystal's structure and ground state.", "Another structure of this formula, one built by analogy with a form of Nd₄NiCu₃, in space group Pm, lies 10 meV per atom below the crystal.", "The magnetic order is undecided, since the lowest states are too close to rank with confidence. DFT often gives a metal weak moments that the real one lacks, so this one's may not be real."]}, "run_times": {"this_property": ["r²SCAN relaxation in a fixed cell, 8 runs (8 atoms, 432 k-points, spin-polarised): from 56 s (2 steps) to 4.8 min (4 steps) on 16 vCPUs, summing to 21 min."]}}